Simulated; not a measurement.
{"formula": "LaYZr2O7", "space_group": "Imma", "property": "Seebeck coefficient against doping and temperature", "of": {"carriers": "holes"}, "method": {"name": "Boltzmann equation at a constant relaxation time, on HSE06's bands with spin–orbit coupling, as our own script fitted them to its levels and r²SCAN's", "program": "The DFT code and BoltzTraP2 26.3.1", "known_error": "In our only tests with gaps over 1 eV in r²SCAN, on three oxides and TiCoSb, whose gaps reach 2.2 eV, it fell short of all 14 measured coefficients, typically by a third."}, "notes": ["BoltzTraP2 interpolated the bands from 125 k-points that symmetry leaves distinct, and misses further points near the edges by about 2 meV.", "Each mass is that of one parabolic band with as many holes and the same conductivity or Seebeck coefficient.", "The values without an axis are for grains of all orientations side by side.", "While one sign of carrier conducts, the coefficient depends on how the relaxation time changes with energy, and not on its length. The second set of values has scattering in proportion to the density of states, which in doped crystals missed measurements by more, nearly always falling short, and sometimes had the wrong sign.", "Doping only moves the Fermi level in the static crystal's bands, which is crude at 10²¹ per cm³. Phonon drag and polarons are left out, and whether the crystal can be so doped or so heated isn't calculated.", "The remaining notes are on the crystal's structure and ground state.", "The gap in r²SCAN is typically 20 to 30% too narrow, by our tests."], "caution": "Some of these results are doubtful; see the notes after them.", "values": {"net_doping_per_cm3": [1e+18, 1e+19, 1e+20, 1e+21], "seebeck_coefficient_microvolt_per_K": {"300 K": [713, 515, 322, 146], "600 K": [789, 591, 393, 196], "900 K": [820, 622, 423, 224]}, "seebeck_coefficient_with_scattering_by_density_of_states_microvolt_per_K": {"300 K": [584, 388, 204, 75], "600 K": [722, 524, 328, 150], "900 K": [779, 581, 384, 192]}, "seebeck_coefficient_by_axis_microvolt_per_K": {"a": {"300 K": [703, 505, 314, 144], "600 K": [787, 589, 391, 196], "900 K": [819, 620, 422, 223]}, "b": {"300 K": [714, 516, 322, 144], "600 K": [786, 587, 389, 192], "900 K": [816, 618, 420, 221]}, "c": {"300 K": [723, 525, 330, 150], "600 K": [796, 597, 399, 203], "900 K": [826, 627, 429, 230]}}, "conductivity_over_relaxation_time_1e18_per_ohm_m_s": {"300 K": [0.016, 0.16, 1.6, 14], "600 K": [0.011, 0.11, 1.1, 9.7], "900 K": [0.0078, 0.078, 0.77, 7.1]}, "conductivity_over_relaxation_time_by_axis_1e18_per_ohm_m_s": {"a": {"300 K": [0.016, 0.16, 1.5, 13], "600 K": [0.01, 0.1, 0.99, 9.0], "900 K": [0.0072, 0.072, 0.72, 6.6]}, "b": {"300 K": [0.019, 0.19, 1.9, 17], "600 K": [0.013, 0.13, 1.2, 11], "900 K": [0.009, 0.089, 0.89, 8.2]}, "c": {"300 K": [0.014, 0.14, 1.3, 12], "600 K": [0.0096, 0.095, 0.95, 8.7], "900 K": [0.0071, 0.071, 0.71, 6.6]}}, "fermi_level_below_the_valence_band_top_eV": {"300 K": [-0.14, -0.08, -0.01, 0.06], "600 K": [-0.35, -0.23, -0.11, 0.01], "900 K": [-0.59, -0.41, -0.23, -0.05]}, "conductivity_mass_in_electron_masses": {"300 K": [1.7, 1.7, 1.8, 2.0], "600 K": [2.6, 2.6, 2.7, 2.9], "900 K": [3.6, 3.6, 3.7, 3.9]}, "seebeck_mass_in_electron_masses": {"300 K": [5.5, 5.5, 5.6, 5.9], "600 K": [4.9, 4.9, 4.9, 4.7], "900 K": [4.2, 4.2, 4.2, 3.9]}, "highest_power_factor_over_relaxation_time_1e10_W_per_m_K2_s": {"300 K": 30, "600 K": 37, "900 K": 36}, "doping_at_that_power_factor_per_cm3": {"300 K": 8e+20, "600 K": 1e+21, "900 K": 1e+21}, "seebeck_coefficient_at_that_power_factor_microvolt_per_K": {"300 K": 162, "600 K": 196, "900 K": 224}, "gap_of_these_bands_eV": 4.98}, "structure": {"cell": {"a": 7.535, "b": 7.528, "c": 10.673}, "sites": [["La", "4a", 0, 0, 0], ["Y", "4c", 0.25, 0.25, 0.25], ["Zr", "4b", 0, 0, 0.5], ["Zr", "4d", 0.25, 0.25, 0.75], ["O", "4e", 0, 0.25, 0.1372], ["O", "4e", 0, 0.25, 0.4155], ["O", "4e", 0, 0.25, 0.8347], ["O", "16j", 0.2088, 0.037, 0.627]], "relaxed_in": "r²SCAN", "starting_structure": "a guess, made by putting other elements into another crystal's structure, and relaxing or resizing it with learned potentials"}, "ground_state": {"method": "r²SCAN", "program": "dft", "energy_above_hull_meV_per_atom": 32, "magnetic_order": "none"}, "notes_on_the_results": {"notes": ["The bands are r²SCAN's, corrected by a fit to HSE06's own levels at 36 k-points. Near the edges the fit misses a point that is left out of it by about 4 meV, on average.", "The bands have a gap of 4.98 eV, against a gap of 3.94 eV in r²SCAN with spin–orbit coupling. HSE06 places f bands only roughly, so these results would be unreliable if the narrow f bands of La lay near a band edge, which this calculation doesn't tell.", "Within 0.3 eV of their top, the valence bands have maxima at the zone-boundary point k = (0, 0, 1) (one valley), at Γ (one valley), at the zone-boundary point k = (0, 0, 1) (one valley, 0.03 eV lower), at the zone-boundary point k = (0.5, 0.5, 0) (2 valleys, shared by 2 bands, 0.03 eV lower) and further off at other points. Here k is in the reciprocal axes of the conventional cell. Valleys with a barrier of under 15 meV between them count as one.", "The highest power factor is sought among the dopings of 10¹⁷ to 10²¹ per cm³ that give the coefficient the carriers' own sign, and leave the Fermi level within 0.5 eV of the gap. At 600 and 900 K it is still rising at one of those limits."]}, "run_times": {"this_property": ["r²SCAN+SOC single point with band energies, 7 runs (22 atoms, 3×3×3 k-mesh): from 13 s (bands at 14 k-points) to 92 s (bands at 51 k-points) on 16 vCPUs, summing to 4.6 min.", "Gaussian-process model of a hybrid's correction to the bands, 3 runs: 1 to 2 s each on 4 vCPUs (AMD EPYC), summing to 5 s.", "HSE06+SOC single point with band energies, 3 runs (22 atoms, 16 k-points, light settings): from 1.7 min to 2.5 min (both of those: bands at 9 k-points) on 32 vCPUs (Intel Xeon), summing to 6.0 min.", "BoltzTraP2, band interpolation and Boltzmann transport (22 atoms, 20 bands, 125 irreducible k-points): 7 s on 4 vCPUs (AMD EPYC).", "BoltzTraP2, band interpolation and search for valleys (22 atoms, 20 bands, 125 irreducible k-points): 2 s on 4 vCPUs (AMD EPYC).", "Together these used 4.5 vCPU-hours."]}}